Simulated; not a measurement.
{"formula": "BaCuVS3", "space_group": "Cmcm", "property": "magnetic ground state among collinear orders", "method": {"name": "r²SCAN", "program": "dft", "known_error": "On metals of V to Ni other than oxides and halides in our tests, it told rightly whether a magnet has a net moment or is an antiferromagnet in 82 of 96, made strong magnets' net moments 14% too large on average, and gave moments to 13 of 22 that have no magnetic order. Its competing phases and elements may have used any of our builds. Put on one zero, their energies agreed within 0.13 meV per atom in nine of ten, but about one magnetic run in fifty ended in another state."}, "notes": ["The moments are spins alone, and a site's is that within a sphere whose radius is about 0.4 of its atom's shortest bond.", "A label such as S1 counts that element's sites, in the structure's order.", "The polarisation is averaged over about 0.1 eV.", "r²SCAN can give a metal moments that are too large, or that the real one lacks, and can choose the wrong order."], "caution": "Some of these results are doubtful; see the notes after them.", "structure": {"cell": {"a": 3.835, "b": 13.366, "c": 9.451}, "sites": [["Ba", "4c", 0, 0.2509, 0.25], ["Cu", "4c", 0, 0.5301, 0.25], ["V", "4a", 0, 0, 0], ["S", "4c", 0, 0.9372, 0.25], ["S", "8f", 0, 0.3784, 0.5479]], "relaxed_in": "r²SCAN", "starting_structure": "a calculated one from the Alexandria database"}, "values": {"magnetic_order": "ferromagnetic", "kind_of_order_is_decided_in_this_method": false, "net_moment_μB_per_formula_unit": 2.0, "magnetisation_T": 0.19, "site_moments_μB": {"Cu": -0.06, "V": 1.89, "S1": -0.05, "S2": -0.03}, "spin_polarisation_at_fermi_level_percent": 100, "whole_band_gap_of_the_insulating_spin_eV": 1.31, "list_of_orders": [{"order": "parallel spins", "energy_meV_per_magnetic_atom": 0}, {"order": "spins opposed in none of the V–V pairs at 3.83 Å, none at 4.73 Å and all at 6.95 Å", "energy_meV_per_magnetic_atom": 2.7}, {"order": "spins opposed in none of the V–V pairs at 3.83 Å, half at 4.73 Å and none at 6.95 Å", "energy_meV_per_magnetic_atom": 13.6}, {"order": "spins opposed in none of the V–V pairs at 3.83 Å, half at 4.73 Å and all at 6.95 Å", "energy_meV_per_magnetic_atom": 13.7}, {"order": "spins opposed in none of the V–V pairs at 3.83 Å, all at 4.73 Å and none at 6.95 Å", "energy_meV_per_magnetic_atom": 22}]}, "ground_state": {"method": "r²SCAN", "program": "dft", "energy_above_hull_meV_per_atom": 21}, "notes_on_the_results": {"notes": ["By their coarse meshes of k-points, the list's energies can be several meV off.", "The magnetic order is undecided, since the lowest states are too close to rank with confidence. One of them has opposed spins and no net moment, and the values are for another. The pairs that S bridges at over 140° are V–S–V at 4.73 Å (141°).", "This is the lowest state found from ten collinear starts. The list's distances and energies, per V, are from rougher runs with fewer k-points, on the structure relaxed from parallel spins. With the full k-points, and relaxed only where that promised a gain, the best other state lies 2.6 meV per V higher. The list leaves out further states, from +22 up.", "It is a half-metal, with its gap in the minority spin.", "The ground state's bands, in r²SCAN, touch or overlap only slightly, and that functional can close a real gap."]}}